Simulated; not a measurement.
{"formula": "AgZnCr4S8", "space_group": "F-43m", "property": "band gap", "method": {"name": "HSE06, without phonons or spin–orbit coupling", "program": "dft", "known_error": "In our tests HSE06 left no gap in two magnets that are measured to have one of about 1 eV or more."}, "notes": ["The calculation keeps the crystal's symmetry, so it could miss a gap that needs orbitals or charges to order, or atoms to pair.", "The remaining notes are on the crystal's structure and ground state.", "Without a U, r²SCAN can turn an insulating sulfide or selenide with moments into a metal, as r²SCAN did GaV₄S₈ in our tests, though most such metals had no gap in HSE06 either.", "r²SCAN can give a metal moments that are too large, or that the real one lacks, and can choose the wrong order."], "values": {"band_gap_eV": 0.0}, "structure": {"cell": {"a": 10.074}, "sites": [["Ag", "4a", 0, 0, 0], ["Zn", "4c", 0.25, 0.25, 0.25], ["Cr", "16e", 0.6258, 0.6258, 0.6258], ["S", "16e", 0.3846, 0.3846, 0.3846], ["S", "16e", 0.8611, 0.8611, 0.8611]], "relaxed_in": "r²SCAN", "starting_structure": "a calculated one, made by putting other elements into a structure from the Materials Project or the Crystallography Open Database and relaxing it with the learned potential PET-OMat"}, "ground_state": {"method": "r²SCAN", "program": "dft", "energy_above_hull_meV_per_atom": 12, "band_gap_eV": 0.0, "magnetic_order": "ferromagnetic"}, "notes_on_the_results": {"notes": ["It isn't counted as a half-metal in HSE06: the minority spin has a gap of 1.97 eV, but the Fermi level lies at or beyond its lower edge.", "The remaining notes are on the crystal's structure and ground state.", "The ground state's Fermi level lies about 0.2 eV below a gap of about 1.0 eV, with 1 hole between them for every 14 atoms."]}, "run_times": {"this_property": ["HSE06 single point with band energies, 2 runs (14 atoms, 4×4×4 k-mesh, bands at 4 k-points, spin-polarised): 2.5 to 3.3 min each on 16 vCPUs (AMD EPYC).", "PBEsol+U single point, 6 runs (14 atoms, 2×2×2 k-mesh, spin-polarised): 5 to 16 s each on 4 vCPUs (Intel Xeon), summing to 55 s.", "PBEsol+U search for the lowest filling of the orbitals (14 atoms, 2×2×2 k-mesh, spin-polarised, light settings): 3 s on 4 vCPUs (Intel Xeon 6975P-C).", "Together these used 97 vCPU-minutes."]}}